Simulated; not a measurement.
{"step": "CHC* → C2* + H*", "face": "ZrSi₂(021)", "about": "Part of a network of reactions for the thermal atomic layer deposition of ZrSi2 on itself. The slab was cut from the crystal at rev-vdW-DF2's lattice (a = 3.698, b = 14.789, c = 3.674 Å), and is 8.9 Å thick, with its lowest 56% of atoms held and Si outermost. In rev-vdW-DF2 it had the lowest surface energy, by only 2.8%, of 36 endings of 9 low-index faces that aren't polar, each in its smallest cell, at chemical potentials midway between those of the film's equilibria with its two neighbouring solids. In rev-vdW-DF2's tests of this slab with Cl, CO and an adatom, a finer k-mesh than the energies' moved an energy of adsorption by up to 0.02 eV (1.3%), a wider cell (where the site was the same) by 0.03 eV (2.3%), and more held layers by 0.10 eV (7.1%), where the percentages are of those energies' mean size. By rev-vdW-DF2's static energies this ending would take up more Si even at the film's Si-poor limit, so a lone fragment here binds to a face that would probably be partly covered.", "method": "Plane-wave PAW DFT in our DFT code. rev-vdW-DF2 made the structures and vibrations, from starts that learned potentials proposed, and r²SCAN+rVV10, optB88-vdW and RPBE are single points on those structures. optB88-vdW is close kin to rev-vdW-DF2, so their agreement shows little, and RPBE has no dispersion, so it binds large fragments too weakly. A star marks what is adsorbed. Each fragment is alone in its cell on a clean face, where a film that grows is crowded and rough. Energies are electronic, with no zero-point energy unless they say so. The slab is Zr18Si36, with its lowest 30 atoms held, in a cell of 0.92 nm² by 25 Å, with a dipole correction. Its k-mesh is 2×2 shifted for structures and 3×3 for energies, which are extrapolated from a Gaussian smearing of 0.2 eV. Each energy had a search for lower electronic states. rev-vdW-DF2's also tested for a magnet, and the other methods have spin only where it found one. Wavenumbers are with the slab held still, so by the reduced mass the stretch of a bond to one of its atoms is too low, by up to about half where that atom is much the lighter. Reactants and products are each at their lowest found, and apart, from runs that aren't among those timed here. Atoms count as bonded within 1.22 times the sum of their covalent radii plus 0.1 Å, and hollows of different stacking aren't told apart.", "search": "The learned potential PET-MAD began 18 scans and 40 guesses with the bonds half made, and refined the lowest, which it also tried at 24 other places. Another learned potential climbed from 32 copies of the lowest tops. DFT tried 4 of the lowest paths, and a lower one may exist. Moves between sites and conformers are taken to be faster than the step. One calculator jumped between all these structures, which is the likely cause of any warning on its trajectory's energy.", "known_errors": ["Against 15 barriers of small molecules on Ru, Rh, Ir and NiAl, derived from measurements (three are those of functionals that match molecular beams, one of them RPBE), the mean absolute error was 0.41 eV (46% of the mean size) in rev-vdW-DF2, 0.50 (55%) in r²SCAN+rVV10, 0.35 (39%) in optB88-vdW and 0.16 (18%) in RPBE. On average rev-vdW-DF2 put the 7 from the gas 0.56 eV (77%) too low, the 5 splittings on the surface 0.29 eV (31%) too low and the 3 recombinations 0.28 eV (22%) too high. In rev-vdW-DF2, 29 differences between them of over 0.2 eV (0.87 on average) were 58% off, and 86% had the right sign. So rev-vdW-DF2 missed our pass mark (0.2 eV and 25%, with differences under 50% off and 85% right in sign). RPBE met it. Trends between faces are barely tested. No measured case had a halogen, a precursor or a large ligand, or was on Mo or a silicide.", "A random 162 steps were searched again on PET-MAD alone, about three times as hard and from another seed. In rev-vdW-DF2 its top was over 0.1 eV lower (about 14% of a typical barrier) in 24, and that much higher in 11. Only 10 of the lower ones were converged saddles that lead to the products, and those were at most 0.5 eV lower.", "As a test of the program alone, VASP made r²SCAN+rVV10 single points on the same structures for 1099 steps of smaller fragments without spin. Its barriers differed from our DFT code's by a mean 0.004 eV (0.6% of their mean size), and by at most 0.03."], "outcome": "The top is a saddle that was converged on DFT's forces, with a negative curvature along its mode. DFT relaxations from its two sides gave the structures before and after it. Those could stop at 0.05 eV/Å, so either may be a shelf and no true minimum.", "top_above_the_reactants_eV": {"rev-vdW-DF2": 1.24, "r²SCAN+rVV10": 1.27, "optB88-vdW": 1.27, "RPBE": 1.32, "range": "0.08 eV, 6% of their mean size (0.03 eV without RPBE)"}, "reaction_energy_eV": {"rev-vdW-DF2": -0.05, "r²SCAN+rVV10": -0.19, "optB88-vdW": -0.07, "RPBE": 0.05, "range": "0.24 eV, of values near zero (0.14 eV without RPBE)", "signs": "differ, but only by RPBE's"}, "rates": {"about": "By transition-state theory, at kT/h over the highest in free energy of the top and the two sides, with no tunnelling, diffusion or count of equivalent paths. Where two fragments meet, a constant is per site, and is to be multiplied by both coverages. The adsorbate's atoms vibrate harmonically on a rigid slab, with imaginary modes and those under 50 cm⁻¹ raised to that, which understates the entropy of what is loosely bound.", "°C": [200, 300, 400], "forward": {"rev-vdW-DF2_zero_point_change_to_the_top_eV": -0.15, "rev-vdW-DF2_prefactor_over_the_top_at_300_°C_per_s": "9.6e+12", "log10_rate_constant_per_s": {"rev-vdW-DF2": [1.3, 3.4, 4.9], "r²SCAN+rVV10": [1.0, 3.1, 4.7], "optB88-vdW": [1.1, 3.2, 4.7], "RPBE": [0.4, 2.7, 4.3], "range": [0.9, 0.7, 0.6], "range_without_RPBE": [0.3, 0.3, 0.2]}}, "backward": {"rev-vdW-DF2_zero_point_change_to_the_top_eV": -0.06, "rev-vdW-DF2_prefactor_over_the_top_at_300_°C_per_s": "6.6e+12", "log10_rate_constant_per_s": {"rev-vdW-DF2": [-0.4, 2.0, 3.6], "r²SCAN+rVV10": [-2.1, 0.5, 2.4], "optB88-vdW": [-0.8, 1.6, 3.3], "RPBE": [-0.1, 2.2, 3.8], "range": [2.0, 1.7, 1.4], "range_without_RPBE": [1.7, 1.5, 1.2]}}}, "in_rev-vdW-DF2": {"apart": {"CHC*": "C to 1 Si and 2 Zr; C to 1 Si and 1 Zr", "C2*": "C to 1 Si and 2 Zr (×2)", "H*": "H to 1 Si and 1 Zr"}, "along_the_path": {"before": {"eV_against_the_top_on_the_structures_mesh": -1.24, "parting_C2–H3_Å": 1.1, "bonded": "C to 1 Si and 2 Zr; C to 1 Si and 1 Zr"}, "top": {"eV_against_the_top_on_the_structures_mesh": 0.0, "parting_C2–H3_Å": 1.63, "bonded": "C to 1 Si and 2 Zr; C to 1 Si and 1 Zr; H to 1 Zr"}, "after": {"eV_against_the_top_on_the_structures_mesh": -0.73, "parting_C2–H3_Å": 2.95, "bonded": "C to 1 Si and 2 Zr (×2); H to 1 Si and 1 Zr"}}, "at_the_top": {"bonds_to_the_slab_Å": {"C1–Si(s)": [1.76], "C1–Zr(s)": [2.45, 2.55], "C2–Si(s)": [1.84], "C2–Zr(s)": [2.37], "H3–Zr(s)": [2.03]}, "own_bonds_Å": {"C1–C2": 1.32}, "bader_charge_e": -2.38, "bader_charges_e": {"C1": -1.26, "C2": -0.91, "H3": -0.21}, "work_function_eV": {"clean": 4.95, "with_it": 4.85}, "d_band_centre_of_the_bonded_atoms_when_clean_eV": 1.29, "largest_move_of_a_slab_atom_Å": 0.45, "wavenumbers_cm-1": "1131i 234 336 411 457 668 810 1198 1524", "structure_Å": "C1 0.00 0.00 0.34; C2 1.27 -0.21 0.67; H3 2.31 1.05 0.68; Zr(s) 1.64 1.17 -1.23; Zr(s) -0.36 -1.86 -1.21; Si(s) -1.30 0.94 -0.38; Si(s) 2.46 -1.51 0.17"}}, "run_times": ["a search for a fragment's poses with the learned potential PET-MAD (57 atoms): 80 s on 16 vCPUs (AMD EPYC).", "a search for a step's saddles with the learned potential PET-MAD (57 atoms): 365 s on 16 vCPUs (Intel Xeon).", "rev-vdW-DF2 search for a saddle and its ends in our DFT code, with the learned potential PET-MAD choosing the steps, 2 runs (57 atoms): 221 to 487 s each on 16 vCPUs (AMD EPYC, Intel Xeon).", "rev-vdW-DF2 relaxation of a slab in our DFT code (54 atoms): 18 s on 16 vCPUs (AMD EPYC).", "rev-vdW-DF2 single point on a slab in our DFT code, with a search for lower electronic states, 3 runs (54 to 57 atoms): 11 to 155 s each on 16 vCPUs (AMD EPYC).", "r²SCAN+rVV10 single point on a slab in our DFT code, with a search for lower electronic states, 2 runs (54 to 57 atoms): 105 to 132 s each on 16 vCPUs (Intel Xeon).", "optB88-vdW single point on a slab in our DFT code, with a search for lower electronic states, 2 runs (54 to 57 atoms): 50 to 61 s each on 16 vCPUs (Intel Xeon).", "RPBE single point on a slab in our DFT code, with a search for lower electronic states, 2 runs (54 to 57 atoms): 16 to 18 s each on 16 vCPUs (AMD EPYC).", "searches for saddles and their ends with a learned potential, and not DFT (57 atoms): 19 s on one shared H100.", "rev-vdW-DF2 force constants of an adsorbate by finite differences in our DFT code (57 atoms): 147 s on 16 vCPUs (Intel Xeon)."]}